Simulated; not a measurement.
{"series": "Ions by the loss of Cl from MCl2(OH2), in the gas", "what_changes": "the central atom, M", "about": "These values are gathered from the members' own records, and the series may have further members that aren't given here. A pair of members is compared in the methods that have both. The methods disagree on it if two put it in opposite orders, each by more than any stated margin, and it's otherwise too close to tell if one is within that margin. Signs are counted likewise. A percentage is null where the mean size is within the margin. Agreement between methods doesn't show that they're right.", "quantities": [{"quantity": "the threshold at 0 K of dissociative attachment, with the electron on what is lost, in eV"}, {"quantity": "the threshold at 0 K of dissociative ionisation, in eV", "methods_and_checks": ["A threshold is the least energy that an electron has to bring for the parts at rest, with no barrier or resonance calculated, and a negative one means that the step gives out energy. Single points in PySCF, in a triple-zeta basis with diffuse functions (quadruple zeta for CCSD(T)), on ωB97X-D3(BJ) structures, with a shared spin–orbit shift and, unless the value is vertical, zero-point energy. A member may never have been made. Each ion has the lowest form that any start reached. Other isomers weren't searched for, and may lie lower. The check that follows covers only the members that are marked as within it. On 16 measured thresholds of dissociative ionisation (of halomethanes, three hydrides and three carbonyls), ωB97M-V is off by a mean of 0.25 eV (2.1%), which passes the limit of 3% that was set beforehand, as do its trends."], "members": [{"member": "e⁻ + CoCl2(OH2) → CoCl(OH2)⁺ + Cl + 2 e⁻", "ωB97M-V": 11.32, "PBE0-D3(BJ)": 11.25, "r²SCAN-D4": 11.38, "B2GP-PLYP-D3(BJ)": 11.24, "CCSD(T)": 11.32}, {"member": "e⁻ + NiCl2(OH2) → NiCl(OH2)⁺ + Cl + 2 e⁻", "note": "In r²SCAN-D4, NiCl(OH2)⁺ slid away from the electronic state that it started in.", "ωB97M-V": 11.39, "PBE0-D3(BJ)": 11.35, "r²SCAN-D4": 11.44, "B2GP-PLYP-D3(BJ)": 11.37, "CCSD(T)": 11.42}, {"member": "e⁻ + ZnCl2(OH2) → ZnCl(OH2)⁺ + Cl + 2 e⁻", "ωB97M-V": 11.29, "PBE0-D3(BJ)": 11.27, "r²SCAN-D4": 11.4, "B2GP-PLYP-D3(BJ)": 11.23, "CCSD(T)": 11.3}, {"member": "e⁻ + BCl2(OH2) → BCl(OH2)⁺ (rearranged) + Cl + 2 e⁻", "note": "BCl(OH2)⁺ has 1 new B–O contact at a bonding distance (1.46 Å). So this value isn't comparable with an intact ion's.", "ωB97M-V": 11.0, "PBE0-D3(BJ)": 11.05, "r²SCAN-D4": 11.06, "B2GP-PLYP-D3(BJ)": 10.9, "CCSD(T)": 11.0}, {"member": "e⁻ + AlCl2(OH2) → AlCl(OH2)⁺ + Cl + 2 e⁻", "ωB97M-V": 11.03, "PBE0-D3(BJ)": 11.09, "r²SCAN-D4": 11.15, "B2GP-PLYP-D3(BJ)": 10.98, "CCSD(T)": 11.09}, {"member": "e⁻ + GaCl2(OH2) → GaCl(OH2)⁺ + Cl + 2 e⁻", "ωB97M-V": 10.94, "PBE0-D3(BJ)": 10.93, "r²SCAN-D4": 11.05, "B2GP-PLYP-D3(BJ)": 10.86, "CCSD(T)": 10.94}, {"member": "e⁻ + InCl2(OH2) → InCl(OH2)⁺ + Cl + 2 e⁻", "ωB97M-V": 10.71, "PBE0-D3(BJ)": 10.66, "r²SCAN-D4": 10.77, "B2GP-PLYP-D3(BJ)": 10.61, "CCSD(T)": 10.66}, {"member": "e⁻ + SiCl2(OH2) → SiCl(OH2)⁺ + Cl + 2 e⁻", "ωB97M-V": 10.65, "PBE0-D3(BJ)": 10.76, "r²SCAN-D4": 10.81, "B2GP-PLYP-D3(BJ)": 10.6, "CCSD(T)": 10.65}, {"member": "e⁻ + GeCl2(OH2) → GeCl(OH2)⁺ + Cl + 2 e⁻", "ωB97M-V": 10.57, "PBE0-D3(BJ)": 10.63, "r²SCAN-D4": 10.72, "B2GP-PLYP-D3(BJ)": 10.53, "CCSD(T)": 10.58}, {"member": "e⁻ + SnCl2(OH2) → SnCl(OH2)⁺ + Cl + 2 e⁻", "ωB97M-V": 10.46, "PBE0-D3(BJ)": 10.47, "r²SCAN-D4": 10.57, "B2GP-PLYP-D3(BJ)": 10.39, "CCSD(T)": 10.44}], "agreement": {"margin": 0.05, "all methods": {"on_each_member's_sign": {"agree": 10, "disagree": 0}, "on_each_pair's_order": {"agree": 39, "disagree": 1, "too_close_to_tell": 5}}, "PBE0-D3(BJ) against ωB97M-V": {"on_each_member's_sign": {"agree": 10, "disagree": 0}, "on_each_pair's_order": {"agree": 41, "disagree": 1, "too_close_to_tell": 3}, "mean_difference": 0.01, "mean_absolute_difference_as_percent_of_the_mean_size": 0.4, "mean_absolute_difference_in_changes_between_members_as_percent_of_their_mean_size": 17.5}, "r²SCAN-D4 against ωB97M-V": {"on_each_member's_sign": {"agree": 10, "disagree": 0}, "on_each_pair's_order": {"agree": 39, "disagree": 0, "too_close_to_tell": 6}, "mean_difference": 0.099, "mean_absolute_difference_as_percent_of_the_mean_size": 0.9, "mean_absolute_difference_in_changes_between_members_as_percent_of_their_mean_size": 11.6}, "B2GP-PLYP-D3(BJ) against ωB97M-V": {"on_each_member's_sign": {"agree": 10, "disagree": 0}, "on_each_pair's_order": {"agree": 41, "disagree": 0, "too_close_to_tell": 4}, "mean_difference": -0.065, "mean_absolute_difference_as_percent_of_the_mean_size": 0.6, "mean_absolute_difference_in_changes_between_members_as_percent_of_their_mean_size": 7.8}, "CCSD(T) against ωB97M-V": {"on_each_member's_sign": {"agree": 10, "disagree": 0}, "on_each_pair's_order": {"agree": 42, "disagree": 0, "too_close_to_tell": 3}, "mean_difference": 0.004, "mean_absolute_difference_as_percent_of_the_mean_size": 0.2, "mean_absolute_difference_in_changes_between_members_as_percent_of_their_mean_size": 8.0}}}, {"quantity": "the threshold at 0 K of dissociative attachment, with the electron on what remains, in eV"}]}